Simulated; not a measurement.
{"formula": "RbCd2ScBr8", "space_group": "C2/m", "property": "relaxed structure and formation energy", "method": {"name": "r²SCAN+rVV10", "program": "dft"}, "notes": ["A learned potential took the relaxation's first steps, and DFT finished it. No distortion of lower symmetry was looked for, except any that an order of spins or orbitals brings, so the crystal may be unstable against one.", "The hull is built from a list of measured and predicted phases of these elements, in the same method. Most of those were relaxed by a learned potential and then loosely by DFT, which in a few left the potential's cell as it was.", "In our tests the cohesive energies of 22 transition metals missed by 0.4 eV per atom on average, and a compound carries its elements' errors in proportion.", "A label such as Br1 counts that element's sites, in the structure's order.", "The formation energy is relative to bcc Rb, hcp Cd, hcp Sc (ferromagnetic in r²SCAN+rVV10, unlike the real metal; the moments lower that metal by about 40 meV per Sc atom) and solid Br₂.", "Our list of phases has no other structure of this formula, so none was compared.", "The gap of a halide in r²SCAN+rVV10 is typically 25 to 35% too narrow, by our tests."], "structure": {"cell": {"a": 10.975, "b": 7.595, "c": 9.595, "beta": 98.55}, "sites": [["Rb", "2a", 0, 0, 0], ["Cd", "4i", 0.3757, 0, 0.7159], ["Sc", "2c", 0, 0, 0.5], ["Br", "4i", 0.2351, 0, 0.4713], ["Br", "4i", 0.3158, 0, 0.9585], ["Br", "8j", 0.0412, 0.2411, 0.7015]], "relaxed_in": "r²SCAN+rVV10", "before_relaxation": {"source": "a calculated one from the Alexandria database", "space_group": "C2/m", "cell": {"a": 11.432, "b": 7.794, "c": 10.033, "beta": 94.34}, "sites": [["Rb", "2a", 0, 0, 0], ["Cd", "4i", 0.3636, 0, 0.709], ["Sc", "2c", 0, 0, 0.5], ["Br", "4i", 0.2316, 0, 0.4818], ["Br", "4i", 0.3036, 0, 0.9473], ["Br", "8j", 0.0219, 0.2381, 0.6929]]}}, "values": {"formation_energy_eV_per_atom": -1.443, "energy_above_hull_meV_per_atom": 83, "cohesive_energy_eV_per_atom": 3.07, "band_gap_eV": 2.68, "gap_is_direct": false, "least_direct_gap_eV": 2.77, "density_g_per_cm3": 4.18, "volume_Å3_per_atom": 32.95, "magnetic_order": "none", "dimensions_of_bonding": 3, "is_polar": false, "nearest_neighbours_Å": {"Cd–Br": 2.51, "Sc–Br": 2.64, "Rb–Br": 3.48}, "neighbours": {"Rb": "10 Br (4 at 3.48, 2 at 3.55 and 4 at 4.29 Å) [2 more Br at 4.86 Å]", "Cd": "4 Br (1 at 2.51, 1 at 2.61 and 2 at 2.69 Å) [CdBr₄ tetrahedron, angles 94 to 129°]", "Sc": "6 Br (2 at 2.64 and 4 at 2.65 Å) [ScBr₆ octahedron]", "Br1": "1 Cd at 2.61 Å and 1 Sc at 2.64 Å (Cd–Br–Sc 111°)", "Br2": "1 Cd at 2.51 Å and 3 Rb (1 at 3.55 and 2 at 4.29 Å)", "Br3": "1 Sc at 2.65 Å, 1 Cd at 2.69 Å (Sc–Br–Cd 120°) and 1 Rb at 3.48 Å"}, "lowest_mixture_of_other_formulas": [{"formula": "CdBr2", "space_group": "P6_3mc", "share_of_atoms": 0.5, "formation_energy_eV_per_atom": -1.048, "structure_is_from": "the Materials Project"}, {"formula": "Rb3Sc2Br9", "space_group": "P6_3/mmc", "share_of_atoms": 0.389, "formation_energy_eV_per_atom": -2.017, "structure_is_from": "the Materials Project"}, {"formula": "ScBr3", "space_group": "R-3", "share_of_atoms": 0.111, "formation_energy_eV_per_atom": -1.954, "structure_is_by_analogy": true}], "energy_above_that_mixture_meV_per_atom": 83}, "notes_on_the_results": {"notes": ["Through its 4 Br, Cd shares corners with 3 Sc. Through its 6 Br, Sc shares corners with 6 Cd. That count leaves out Rb.", "No moments survive from a start with parallel spins.", "The band gap is indirect, from Γ to the zone-boundary point k = (1, 0, −0.5). The least direct gap lies at the zone-boundary point k = (1, 0, −0.5). Here k is in the reciprocal axes of the conventional cell."], "on_the_method": {"known_error": "On compounds with a large volume per atom in our tests, it missed measured formation enthalpies by 0.06 eV per atom and volumes by 1.7% on average. Its competing phases and elements may have used any of our builds. Put on one zero, their energies agreed within 0.13 meV per atom in nine of ten, but about one magnetic run in fifty ended in another state."}}, "run_times": {"relaxation_and_ground_state": ["The learned potential PET-MAD, first guess at the structure, which DFT may not use (12 atoms): 18 s on 4 vCPUs (Intel Xeon).", "r²SCAN+rVV10 single point (12 atoms, 30 k-points, spin-polarised): 10 s on 4 vCPUs (AMD EPYC).", "r²SCAN+rVV10 single point (12 atoms, 100 k-points): 8 s on 16 vCPUs (Intel Xeon).", "r²SCAN+rVV10 relaxation (12 atoms, 30 k-points, 7 steps): 19 s on 16 vCPUs (Intel Xeon).", "r²SCAN+rVV10 single point with band energies, 3 runs (12 atoms, 30 k-points): from 8 s (bands at 22 k-points) to 9 s (bands at 79 k-points) on 16 vCPUs (Intel Xeon), summing to 25 s.", "Together these used 16 vCPU-minutes."]}}